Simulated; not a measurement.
{"formula": "PbMoO4", "space_group": "I4_1/a", "property": "the gap in a hybrid made for molecules, with unscreened exchange at long range", "method": {"name": "a long-range corrected hybrid, starting from the crystal as relaxed in r²SCAN", "program": "dft", "settings": {"hybrid": "LC-wPBE"}, "run_in": "LC-ωPBE", "as_run": ["The DFT code calculated the crystal as relaxed in r²SCAN, with no atom moved, in LC-ωPBE, which has no exact exchange at short range and 100% at long range, on PBE."], "in_general": "CAM-B3LYP (Yanai et al., 2004) and LC-ωPBE (Vydrov and Scuseria, 2006) lack a crystal's screening. Spin–orbit coupling and zero-point motion are left out. Allowing for those, in our tests CAM-B3LYP's gaps were 1 to 3 eV too wide in semiconductors and main-group oxides, and LC-ωPBE's 4 to 5, reaching 5 and 7 with partly filled d shells. CAM-B3LYP was within about 1 eV in alkali halides and alkaline-earth fluorides. The DFT code gives the levels and the moments. Our own scripts find the band edges, taking levels between the k-mesh's points from a like hybrid of shorter range.", "caveats": ["Spin–orbit coupling, which is left out, may narrow this gap. In our tests on 186 insulators with lead, pooled over methods from PBE and r²SCAN to hybrids and G₀W₀, it took 0.3 eV off the gap in the median, and up to 1.4."]}, "notes": ["The DFT code calculated the crystal as relaxed in r²SCAN, with no atom moved, in LC-ωPBE, which has no exact exchange at short range and 100% at long range, on PBE."], "structure": {"origin_choice": 2, "cell": {"a": 5.455, "c": 12.067}, "sites": [["Pb", "4a", 0, 0.25, 0.125], ["Mo", "4b", 0, 0.25, 0.625], ["O", "16f", 0.1385, 0.0165, 0.7063]], "relaxed_in": "r²SCAN", "starting_structure": "a measured one from the Crystallography Open Database"}, "values": {"band_gap_by_LC-ωPBE_in_eV": 8.68}, "notes_on_the_results": {"notes": ["Band gap (LC-ωPBE): 8.68 eV, indirect, from a point near k = (0.34, 0.4, 0) to a point near k = (0.47, 0.03, 0.08). The least direct gap is 8.81 eV, at a point near k = (0.47, 0.01, 0). Spin–orbit coupling, which is left out, may narrow this gap. In our tests on 186 insulators with lead, pooled over methods from PBE and r²SCAN to hybrids and G₀W₀, it took 0.3 eV off the gap in the median, and up to 1.4. r²SCAN's own gap is 2.99 eV, and its least direct gap is 3.13 eV. Here k is in the reciprocal axes of the conventional cell."]}, "run_times": {"this_calculation": ["LC-ωPBE single point (12 atoms, 75 k-points): 80 s on 16 vCPUs (Intel Xeon).", "The DFT code, double-range-separated hybrid single point with band energies (12 atoms, 75 k-points, bands at 6 k-points): 77 s on 16 vCPUs (AMD EPYC).", "Together these used 42 vCPU-minutes."]}}